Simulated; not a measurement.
{"material": "perovskite SrHfO₃, as a (111) film at −2% biaxial strain", "wanted": "its permittivity, soft modes and gap, as a capacitor's dielectric", "series": ["perovskite SrMO₃, as a (111) film at −2% biaxial strain: M changes", "perovskite SrHfO₃, as a (hkl) film at −2% biaxial strain: the film's plane changes", "perovskite SrHfO₃, as a (111) film under biaxial strain: the strain changes", "perovskite AHfO₃, as a (111) film at −2% biaxial strain: A changes"], "method": "Plane-wave PAW DFT in VASP 6.6.1 (a patched build, r10), at 0 K and without spin, in a neutral periodic cell, Sr₄Hf₄O₁₂. It has a cutoff of 600 eV, mostly the GW potentials, a correction for Pulay stress, and 16 k-points, moved a quarter of a step off Γ. The learned potential PET-MAD searched for distortions from 33 shaken starts, and PBEsol relaxed its lowest 2 minima and went on from the lowest. Each functional relaxed the atoms and the lattice itself, and went on downhill wherever a vibration at Γ was unstable, alone or with a strain, whose stiffness was taken from the learned potential. So only distortions with this cell's period were tried. The film is a bulk cell with no surfaces, which can stretch and shear out of its plane. Its strain is counted from the stress-free cell's lattice in the same functional, made cubic at its own volume, and is positive in tension. Force constants are by central differences: along all 57 directions in PBEsol, and along the soft and polar ones (12 in r²SCAN+rVV10 and 11 in the LDA) in the others, with PBEsol's between the rest. Optical permittivities and Born charges are by perturbation theory, which VASP doesn't have for meta-GGAs. So each permittivity that is labelled r²SCAN+rVV10 has that functional's structure and forces, but PBEsol's optical part and Born charges on that structure. For fields of 1 MV/cm, the atoms are relaxed at fixed strain under the field's forces on their zero-field Born charges, with the symmetry that the field leaves. Gaps are on a finer mesh through Γ. A hybrid's is for the r²SCAN+rVV10 structure, as PBEsol's gap there plus the hybrid's change from it on a coarse mesh. The dielectric-dependent hybrid is PBE0 with its share of exact exchange set to 1 over PBEsol's mean optical permittivity there.", "definitions": "Permittivities are relative and at fixed strain, for one domain with classical ions at 0 K, and have no part from moving walls, hopping defects or carriers. a, b and c are the conventional axes of the ideal perovskite structure, as this cell deforms them. Where it shears them, values along a, b and c are along the three perpendicular directions that lie nearest to them. A mean is a third of the trace. A numerical range is for every force constant being 0.1 eV/Å² stiffer or softer, and a permittivity is given as over a value where a direction that carries a dipole is too flat to resolve. The permittivity between two fields is the change in electric displacement over the change in field, each applied to the relaxed cell. An axis's soft mode is the lowest transverse vibration that gives at least a tenth of the ions' permittivity along it, or else the one that gives most. Where several give about a tenth, a slight change in the forces can change which that is. Even with no strain, a film's plane can split equal vibrations, and so their share. A negative frequency is an imaginary one. A polar distortion is one that allows a polarisation which the ions on their ideal sites wouldn't, and may be only a dopant's off-centring. Shifts are from the nearest ideal sites, less the anions' mean shift. Their polarisation has no part from the electrons, and includes that of the atoms that move around a dopant or vacancy, which isn't ferroelectricity. Space groups hold within 0.012 Å, and coordinations are Hoppe's effective ones. A cell's framework is the bonds of the cations on Hf's sites, up to 1.3 times each one's mean length. The cell counts as its phase while it keeps most of the ideal framework's bonds, gains few others, and keeps roughly its shape, so it may be tilted, distorted, or rebuilt around a dopant.", "known_errors": ["Against measurements, where the first method is judged by marks that were set beforehand. In these checks alone, a cell with any polar distortion counts as having a 1/ε of 0, since none of the measured crystals is ferroelectric.", "1/ε of zirconates, hafnates, scandates and like perovskites at room temperature, in r²SCAN+rVV10, PBEsol and the LDA: 22 values are off by a mean 10%, 13% and 11%, or with signs −2.5%, −8% and −2.3% (mark 20%). That passes.", "1/ε between undoped oxides or their axes, in r²SCAN+rVV10, PBEsol and the LDA: 20 changes are off by 23%, 24% and 26% of their mean size (mark 50%); the sign is right in 20, 20 and 20 of 20 (mark 80%). That passes. Scored again afterwards, with each polar cell's own permittivity: 20 changes are off by 24%, 26% and 26% of their mean size; the sign is right in 20, 19 and 20 of 20.", "Anatase's soft mode under strain, with no measurement on strained rutile, in r²SCAN+rVV10, PBEsol and the LDA: 3 changes are off by 113%, 121% and 62% of their mean size (mark 50%); the sign is right in 3, 3 and 3 of 3 (mark 100%). That misses.", "The permittivity in a field has no check against measurements for such oxides.", "Undoped oxides' soft modes at room temperature, in r²SCAN+rVV10, PBEsol and the LDA: 11 values are off by a mean 17%, 27% and 15%, or with signs −14%, −27% and −9% (mark 15%). That misses.", "Lattice constants from rutile to RuO₂, IrO₂ and SnO₂, in r²SCAN+rVV10, PBEsol and the LDA: 6 changes are off by 10%, 17% and 16% of their mean size (mark 20%); the sign is right in 6, 6 and 6 of 6 (mark 100%). That passes.", "Undoped oxides' lattice constants at room temperature, in r²SCAN+rVV10, PBEsol and the LDA: 12 values are off by a mean 0.2%, 0.3% and 1.2%, or with signs −0.2%, −0.3% and −1.2% (mark 0.5%). That passes.", "Undoped oxides' optical permittivity, which for the first method is PBEsol's on its structure, in r²SCAN+rVV10, PBEsol and the LDA: 7 values are off by a mean 15%, 16% and 15%, or with signs 15%, 16% and 15% (mark 10%). That misses.", "Undoped oxides' gaps, mostly optical ones, in HSE06, the dielectric-dependent hybrid, r²SCAN+rVV10, PBEsol and the LDA: 18 values are off by a mean 8%, 6%, 29%, 42% and 40%, or with signs −2.6%, 3.0%, −29%, −42% and −40% (mark 10%); 11 changes are off by 38%, 20%, 38%, 48% and 43% of their mean size (mark 50%); the sign is right in 10, 11, 10, 9 and 10 of 11 (mark 80%). That passes.", "A ferroelectric cell's permittivity is that of one frozen domain. So a dopant or strain that makes it more polar can lower it here, and yet raise it at room temperature, by bringing the Curie point nearer. No such permittivity has a check against measurements.", "A finer k-mesh moved a soft mode's force constant by up to 0.1 eV/Å² in rutile, anatase and SrTiO₃, which is about 3% of a permittivity of 100, and 30% of one of 1,000. Equivalent axes can differ by as much. Four cases were repeated whole on finer meshes, which moved their gaps by under 1%.", "In the first 63 repeats in Quantum ESPRESSO, with other potentials, PBEsol's 1/ε differed by a median 3%. Soft crystals differed more: KTaO₃'s permittivity was about 330 here and 2,500 there, and BaO's 109 and 75.", "The learned potential slightly favours polar forms. Of the first 135 cells that were searched again from another seed, two ended lower, by 1 and 4 meV per formula unit. "], "static_permittivity_normal_to_the_film": {"r²SCAN+rVV10": 27.6, "PBEsol": 29.8, "LDA": 27.8}, "static_permittivity_along_a_b_c": {"r²SCAN+rVV10": [24.2, 24.2, 24.4], "PBEsol": [26.0, 26.0, 26.7], "LDA": [24.6, 24.6, 25.4]}, "mean_static_permittivity": {"r²SCAN+rVV10": 24.3, "PBEsol": 26.3, "LDA": 24.8}, "principal_static_permittivities": {"r²SCAN+rVV10": [22.2, 23.1, 27.6], "PBEsol": [24.1, 24.9, 29.8], "LDA": [23.0, 23.8, 27.8]}, "optical_permittivity_along_a_b_c": {"PBEsol on the r²SCAN+rVV10 structure": [4.45, 4.45, 4.43], "PBEsol": [4.46, 4.46, 4.43], "LDA": [4.48, 4.48, 4.45]}, "normal to the film": {"static_permittivity's_numerical_range": {"r²SCAN+rVV10": [27.0, 28.2], "PBEsol": [29.1, 30.5], "LDA": [27.2, 28.3]}, "permittivity_between_fields_of_±1_MV_per_cm": {"r²SCAN+rVV10": 27.7, "PBEsol": 29.8, "LDA": 27.8}, "polarisation_gained_in_each_field_uC_per_cm2": {"r²SCAN+rVV10": [2.36, 2.36], "PBEsol": [2.55, 2.55], "LDA": [2.37, 2.37]}, "energy_stored_in_each_field_J_per_cm3": {"r²SCAN+rVV10": [1.19, 1.19], "PBEsol": [1.28, 1.28], "LDA": [1.19, 1.19]}}, "soft_mode_along_a_b_c_per_cm": {"r²SCAN+rVV10": [218, 218, 134], "PBEsol": [192, 192, 128], "LDA": [195, 195, 135]}, "its_share_of_the_ions'_permittivity": {"r²SCAN+rVV10": [0.18, 0.18, 0.1], "PBEsol": [0.2, 0.2, 0.15], "LDA": [0.23, 0.23, 0.14]}, "the_cell's_lowest_and_highest_optical_vibration_per_cm": {"PBEsol": [87, 830]}, "gap_eV": {"r²SCAN+rVV10": 4.76, "PBEsol": 4.15, "LDA": 4.11, "HSE06": 5.86, "dielectric-dependent hybrid": 6.38}, "dielectric-dependent_hybrid's_share_of_exact_exchange": 0.225, "space_group": {"r²SCAN+rVV10": "P2_1/c", "PBEsol": "P2_1/c", "LDA": "P2_1/c"}, "a_b_c_A": {"r²SCAN+rVV10": [4.048, 4.048, 4.036], "PBEsol": [4.046, 4.046, 4.03], "LDA": [4.014, 4.014, 3.995]}, "angles_deg": {"r²SCAN+rVV10": [88.7, 88.7, 88.5], "PBEsol": [88.6, 88.6, 88.4], "LDA": [88.6, 88.6, 88.4]}, "volume_per_formula_unit_A3": {"r²SCAN+rVV10": 66.06, "PBEsol": 65.91, "LDA": 64.3}, "mean_polar_shift_of_Hf_along_a_b_c_A": {"r²SCAN+rVV10": [0.0, 0.0, 0.0], "PBEsol": [0.0, 0.0, 0.0], "LDA": [0.0, 0.0, 0.0]}, "mean_angle_at_the_anions_that_join_octahedra_deg": {"r²SCAN+rVV10": 156.4, "PBEsol": 155.4, "LDA": 154.6}, "as_a_film": {"normal_along_a_b_c": [0.58, 0.58, 0.58], "mean_stress_in_the_plane_GPa": {"r²SCAN+rVV10": -6.7, "PBEsol": -6.2, "LDA": -6.5}, "energy_over_the_stress-free_cell_meV_per_formula_unit": {"r²SCAN+rVV10": 54.1, "PBEsol": 48.8, "LDA": 49.3}}, "what_explains_them_in_r²SCAN+rVV10": {"by_element": {"Sr": {"mean_bond_A": 2.643, "shortest_bond_A": 2.475, "coordination": 7.9, "largest_shift_A": 0.19, "mean_PBEsol_born_charge_along_a_b_c_e": [2.52, 2.52, 2.47]}, "Hf": {"mean_bond_A": 2.066, "shortest_bond_A": 2.059, "coordination": 6.0, "largest_shift_A": 0.0, "mean_PBEsol_born_charge_along_a_b_c_e": [5.71, 5.71, 5.75]}, "O": {"largest_shift_A": 0.44, "mean_PBEsol_born_charge_along_a_b_c_e": [-2.74, -2.74, -2.74]}}, "framework's_bonds": {"ideal": 24, "lost": 0, "new": 0}, "valence_edge": {"over_the_mean_potential_at_the_oxygen_cores_eV": 121.52, "elements'_shares": {"O": 0.93, "Hf": 0.06}}, "conduction_edge": {"over_the_mean_potential_at_the_oxygen_cores_eV": 126.28, "elements'_shares": {"Hf": 0.81, "Sr": 0.12, "O": 0.07}}}, "changes": {"from": "perovskite SrHfO₃, as a (111) film at 0% biaxial strain", "1000 over the static permittivity normal to the film": {"r²SCAN+rVV10": 1.7, "PBEsol": 1.8, "LDA": 1.6, "methods_agree_on_the_sign": "yes"}, "1000 over the mean static permittivity": {"r²SCAN+rVV10": 5.1, "PBEsol": 5.1, "LDA": 4.8, "methods_agree_on_the_sign": "yes"}, "the permittivity between fields of ±1 MV/cm normal to the film": {"r²SCAN+rVV10": -1.4, "PBEsol": -1.6, "LDA": -1.4, "methods_agree_on_the_sign": "yes"}, "the gap, in eV": {"r²SCAN+rVV10": -0.01, "PBEsol": -0.02, "LDA": -0.02, "HSE06": 0.0, "dielectric-dependent hybrid": 0.0, "methods_agree_on_the_sign": "too close to tell"}}, "r²SCAN+rVV10_structure": {"cell_A": [[4.1, 4.1, 0.083], [3.994, -3.994, 0.0], [-0.106, -0.106, -8.07]], "fractional_positions": {"Sr": "0.9679 0.0075 0.4999; 0.0321 0.9925 0.0001; 0.4679 0.4925 0.4999; 0.5321 0.5075 0.0001", "Hf": "0.0000 0.5000 0.7500; 0.0000 0.5000 0.2500; 0.5000 0.0000 0.7500; 0.5000 0.0000 0.2500", "O": "0.0174 0.5723 0.5001; 0.9826 0.4277 0.9999; 0.2159 0.2159 0.7119; 0.5174 0.9277 0.5001; 0.2133 0.2108 0.2881; 0.4826 0.0723 0.9999; 0.2841 0.7159 0.7881; 0.2867 0.7108 0.2119; 0.7159 0.2841 0.7119; 0.7841 0.7841 0.7881; 0.7133 0.2892 0.2881; 0.7867 0.7892 0.2119"}}, "run_times": ["a search with the learned potential PET-MAD, 2 runs (20 atoms): 57 to 61 s each on 16 vCPUs (AMD EPYC, Intel Xeon).", "PBEsol relaxation in VASP, 5 runs (20 atoms): 100 to 206 s each on 16 vCPUs (AMD EPYC, Intel Xeon).", "PBEsol forces on displaced atoms in VASP, 5 runs (20 atoms): 451 to 792 s each on 16 vCPUs (AMD EPYC, Intel Xeon).", "r²SCAN+rVV10 relaxation in VASP, 2 runs (20 atoms): 545 to 967 s each on 16 vCPUs (AMD EPYC, Intel Xeon).", "PBEsol permittivity and Born charges by perturbation theory in VASP, 3 runs (20 atoms): 538 to 696 s each on 16 vCPUs (AMD EPYC).", "r²SCAN+rVV10 forces on displaced atoms in VASP, 6 runs (20 atoms): 491 to 811 s each on 16 vCPUs (AMD EPYC, Intel Xeon).", "r²SCAN+rVV10 relaxation under constant forces in VASP (20 atoms): 697 s on 16 vCPUs (Intel Xeon).", "r²SCAN+rVV10 levels on a fine mesh in VASP (20 atoms): 394 s on 16 vCPUs (AMD EPYC).", "PBEsol relaxation under constant forces in VASP (20 atoms): 200 s on 16 vCPUs (Intel Xeon).", "PBEsol levels on a fine mesh in VASP, 3 runs (20 atoms): 200 to 238 s each on 16 vCPUs (AMD EPYC).", "LDA relaxation in VASP, 2 runs (20 atoms): 176 to 301 s each on 16 vCPUs (AMD EPYC, Intel Xeon).", "LDA forces on displaced atoms in VASP, 5 runs (20 atoms): 120 to 584 s each on 16 vCPUs (AMD EPYC, Intel Xeon).", "LDA permittivity and Born charges by perturbation theory in VASP (20 atoms): 510 s on 16 vCPUs (AMD EPYC).", "LDA relaxation under constant forces in VASP (20 atoms): 115 s on 16 vCPUs (AMD EPYC).", "LDA levels on a fine mesh in VASP (20 atoms): 198 s on 16 vCPUs (AMD EPYC).", "HSE06 single point in VASP, 2 runs (20 atoms): 521 to 683 s each on 32 vCPUs (AMD EPYC).", "dielectric-dependent hybrid single point in VASP (20 atoms): 543 s on 32 vCPUs (AMD EPYC)."]}